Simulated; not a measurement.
{"what": "The passage of one Br atom through graphene with a divacancy.", "series": ["Non-metal atoms through graphene with a divacancy (the atom changes)", "Br atoms through openings in graphene (the opening changes)", "Br atoms through sheets with a divacancy (the sheet changes)"], "method": "Plane-wave PAW DFT in VASP 6.6.1, with Gaussian smearing of 0.05 eV, and a correction of the energy for the cell's dipole. Structures, and every value that names no other method, are from r²SCAN+rVV10 on a shifted 2×2 k-mesh, at its own lattice constant. Structures, paths and vibrations are on quicker settings (450 eV, coarser grids and softer datasets), and the values under energies are single points at 500 eV. At each minimum and top the next lower total moment was tried too. So was the next higher, if the free guest and the empty sheet have that much, if moments were opposed, or if the gap for turning a spin was under 1.2 eV. Where a low-lying state had two or more unpaired electrons on separate atoms, one start with those opposed was tried as well. The values of HSE06+D3(BJ), rev-vdW-DF2, RPBE+D3(0) are single points at those structures, from r²SCAN+rVV10's lowest spin state and any of another total within 0.4 eV, and not their own minima or saddles. D3 is added by the library dftd3, with no three-body term. Each value under energies includes the change that r²SCAN+rVV10 gave on a shifted 4×4 k-mesh. The periodic cell is neutral, with one guest, and the sheet free-standing, with no substrate or field. Spin is collinear, with no spin–orbit coupling. Energies are static, with no zero-point or thermal terms, except where they say so.", "search": "The learned potential PET-MAD-S 1.6 proposed the structures: it dropped the atom on up to ten spots of each face (or of one, where they're alike) and put it at 16 random places in the sheet, all within 2.5 Å of the defect's middle, and relaxed 6 ways through, of which 1 had its minima relaxed in DFT. The minima and tops given here were then relaxed in r²SCAN+rVV10, with every atom free and the cell fixed, by our own optimiser. A hop's images were roughly relaxed across it, each with a spring to its proposed place, and its saddle was then converged with no spring. A saddle's order was tested only in the guest's own vibrations. The atom was also dropped into the widest channel in r²SCAN+rVV10 itself, and straight over the potential's best landing if that lay within the sheet and no other drop had reached it. The path is the lowest over all those hops, which may be joined through copies by symmetry. Hops that looked far lower than the highest weren't climbed. No path was tried on which the atom stays behind in place of one of the sheet's, or carries one away, so a lower route may exist.", "lab_check": "This kind missed its only measured barrier: r²SCAN+rVV10 gives 4.2 eV for H through flat graphene, four times the 1.0 eV that one lab infers for it (Sun et al., arXiv:1912.09220), perhaps of another process. H's binding to graphene is within 3% of a value inferred from its lifetime on graphite, and Si's bond in graphene's vacancy within 4% of its imaged length. Six of seven observed sites or moments are right. The exception is H on h-BN, which is seen on B in a thin film, and here rests unbonded. Nothing is checked for the chalcogenides, or for a barrier at a defect.", "known_errors": "The search can miss a lower path or minimum. Two random cases that were searched again, harder and from another seed, gave the same within 1 meV, which is too few to say how often. The cell's size is still untested for atoms. The other functionals are at the main one's lattice constant, so part of their spread is strain. In graphene and h-BN, RPBE gains about 0.8 eV for each Å by which the sheet's bonds lengthen in all, which can be most of a low barrier, and rev-vdW-DF2 a third of that. ", "definitions": "A minimum counts if the guest has pulled none of the sheet's atoms from its place and lies within 3.3 Å of the defect's axis, or else only where no other was found. A landing is the lowest such one that an atom dropped from that side relaxed into, which can lie within the sheet, or any lower one on the paths at over 0.5 Å from the middle on that side, if the way from there has the same top. A barrier is the path's top over that landing, so it leaves out the energy to get away again afterwards. The binding energy is the free atom's and the empty sheet's, less that of the deepest minimum that counts, which needn't lie on the path. A height is over the sheet's middle plane, as that lies about the atom. ", "empty_sheet": {"cell": "C70", "lattice_constant_A": 2.456, "faces_are_alike": true, "widest_straight_channel_radius_to_the_nuclei_A": 1.77, "buckling_A": 0.0, "cell_moment_muB": 0, "about": "It was relaxed from the lowest form that an earlier search, in our DFT code, had found from starts near the plain cut. One whose atoms have hopped to other sites could be lower.", "largest_move_as_the_opening_relaxed_A": 0.34}, "free_atom_moment_muB": {"r²SCAN+rVV10": 1.0, "HSE06+D3(BJ)": 1.0, "rev-vdW-DF2": 1.0, "RPBE+D3(0)": 1.0}, "outcome": "In r²SCAN+rVV10 the top lies 0.8 eV over the free atom, so a landed atom leaves the sheet more easily than it passes, unless leaving has as high a barrier, which wasn't calculated.", "energies": {"barrier_from_above_eV": {"r²SCAN+rVV10": 1.85, "HSE06+D3(BJ)": 1.74, "rev-vdW-DF2": 2.29, "RPBE+D3(0)": 2.71}, "binding_energy_eV": {"r²SCAN+rVV10": 1.04, "HSE06+D3(BJ)": 0.94, "rev-vdW-DF2": 1.16, "RPBE+D3(0)": 0.96}, "top_over_the_free_atom_eV": {"r²SCAN+rVV10": 0.81, "HSE06+D3(BJ)": 0.8, "rev-vdW-DF2": 1.13, "RPBE+D3(0)": 1.75}, "deepest_minimum_over_half_a_molecule_of_Br₂_eV": {"r²SCAN+rVV10": 0.11, "HSE06+D3(BJ)": 0.21, "rev-vdW-DF2": 0.08, "RPBE+D3(0)": 0.16}, "top_over_half_a_molecule_of_Br₂_eV": {"r²SCAN+rVV10": 1.97, "HSE06+D3(BJ)": 1.95, "rev-vdW-DF2": 2.37, "RPBE+D3(0)": 2.86}, "deepest_minimum_over_an_adatom_on_the_perfect_sheet_eV": {"r²SCAN+rVV10": -0.3, "HSE06+D3(BJ)": -0.36, "rev-vdW-DF2": -0.3, "RPBE+D3(0)": -0.16}, "top_over_an_adatom_on_the_perfect_sheet_eV": {"r²SCAN+rVV10": 1.55, "HSE06+D3(BJ)": 1.38, "rev-vdW-DF2": 1.99, "RPBE+D3(0)": 2.55}}, "agreement": {"barrier_from_above": "The 4 functionals span 0.97 eV (52% of r²SCAN+rVV10's value), and agree on the sign.", "binding_energy": "The 4 functionals span 0.22 eV (21% of r²SCAN+rVV10's value), and agree on the sign.", "top_over_the_free_atom": "The 4 functionals span 0.95 eV (117% of r²SCAN+rVV10's value), and agree on the sign."}, "the_guest's_vibrations_per_cm": {"about": "Harmonic, and negative where imaginary. The sheet is held still, so the top's lowest, which is taken as the one along the path, can be real. Those under about 100, or 200 for H, are within the noise.", "at_the_landing_from_above": [69, 83, 148], "at_the_top": [-116, 231, 269]}, "what_zero_point_energy_would_add_to_the_barrier_eV": 0.01, "rates": {"about": "Passages a second of an atom at the upper landing, by harmonic transition-state theory with no tunnelling: the prefactor times exp(−barrier/kT). The prefactor has only the guest's own vibrations and zero-point energy, with the sheet held still and soft or imaginary modes taken as at least 50 cm⁻¹, so it's rough, by a factor of ten or more. It leaves out getting away on the far side, and the atom's leaving, pairing or etching the sheet by easier ways.", "at_25_C": {"log10_of_the_prefactor_per_s": 11.6, "log10_of_the_rate_per_s": {"r²SCAN+rVV10": -19.7, "HSE06+D3(BJ)": -17.8, "rev-vdW-DF2": -27.1, "RPBE+D3(0)": -34.2}, "spread_in_decades": 16.4}, "at_400_C": {"log10_of_the_prefactor_per_s": 11.6, "log10_of_the_rate_per_s": {"r²SCAN+rVV10": -2.2, "HSE06+D3(BJ)": -1.4, "rev-vdW-DF2": -5.5, "RPBE+D3(0)": -8.7}, "spread_in_decades": 7.3}}, "landing_from_above": {"height_A": 2.29, "nearest_neighbours_A": {"C": [2.12]}, "moment_in_the_guest's_paw_sphere_muB": 0.0, "guest_bader_charge_e": -0.2, "largest_move_of_a_sheet_atom_A": 0.33, "cell_moment_muB": {"r²SCAN+rVV10": 0.0, "HSE06+D3(BJ)": 1.0, "rev-vdW-DF2": 0.0, "RPBE+D3(0)": 0.0}, "about_the_moments": "On so coarse a k-mesh a hybrid can give a sheet with little or no gap a false moment."}, "top_of_the_path": {"height_A": -1.03, "nearest_neighbours_A": {"C": [1.9, 1.91]}, "moment_in_the_guest's_paw_sphere_muB": 0.05, "guest_bader_charge_e": 0.39, "largest_move_of_a_sheet_atom_A": 0.78, "sheet_bonds_opened": ["C–C from 1.80 to 2.70 Å", "C–C from 1.80 to 2.80 Å"], "cell_moment_muB": {"r²SCAN+rVV10": 1.0, "HSE06+D3(BJ)": 1.0, "rev-vdW-DF2": 1.0, "RPBE+D3(0)": 1.0}, "energy_of_deforming_the_sheet_alone_eV": 2.88}, "path": {"about": "From above to below, in r²SCAN+rVV10 on the quicker settings and the coarser mesh. Energies count from the landing from above, and the images' include the smearing's entropy. Images are only roughly relaxed, on springs, and can lie a few per cent over a saddle. Of two humps in a hop that mirror each other only one was climbed.", "steps": [{"minimum_eV": 0.0, "height_A": 2.29, "nearest_neighbours_A": {"C": [2.12]}}, {"hop": "climbed", "top_eV": "at one of its ends", "images_height_A": [2.29, 2.25, 2.05, 1.76, 1.46], "images_eV": [0.0, 0.07, 0.43, 0.6, 0.98], "images_cell_moment_muB": [0.0, 0.0, 0.0, 1.0, 1.0]}, {"minimum_eV": 0.98, "height_A": 1.46, "nearest_neighbours_A": {"C": [1.91, 1.91]}}, {"hop": "climbed", "top_eV": 1.89, "images_height_A": [1.46, 1.03, 0.44, -0.01, -0.43], "images_eV": [0.98, 1.89, 0.67, 0.77, 0.66], "images_cell_moment_muB": [1.0, 1.0, 1.0, 1.0, 1.0], "its_dips_relaxed": [{"minimum_eV": 0.66, "height_A": 0.43, "nearest_neighbours_A": {"C": [2.01, 2.01, 2.01, 2.01]}}]}, {"minimum_eV": 0.66, "height_A": -0.43, "nearest_neighbours_A": {"C": [2.01, 2.01, 2.01, 2.01]}}, {"hop": "climbed", "top_eV": 1.89, "images_height_A": [-0.43, -0.79, -1.03, -1.17, -1.46], "images_eV": [0.66, 1.1, 1.89, 1.38, 0.98], "images_cell_moment_muB": [1.0, 1.0, 1.0, 1.0, 1.0]}, {"minimum_eV": 0.98, "height_A": -1.46, "nearest_neighbours_A": {"C": [1.91, 1.91]}}, {"hop": "a copy of another by symmetry", "top_eV": "at one of its ends", "images_height_A": [-1.46, -1.76, -2.05, -2.25, -2.29], "images_eV": [0.98, 0.6, 0.43, 0.07, 0.0], "images_cell_moment_muB": [1.0, 1.0, 0.0, 0.0, 0.0]}, {"minimum_eV": 0.0, "height_A": -2.29, "nearest_neighbours_A": {"C": [2.12]}}], "crosses_this_far_from_the_axis_A": 0.0}, "structures": {"about": "Cartesian positions in Å, from r²SCAN+rVV10, of the guest and then of 24 of the sheet's atoms about its way.", "cell": [[14.737, 0.0, 0.0], [-7.368, 12.762, 0.0], [0.0, 0.0, 14.0]], "empty": ["C -1.94 2.46 0.00", "C -0.87 1.54 0.00", "C -1.89 3.87 0.00", "C 1.89 -3.87 0.00", "C 0.87 -1.54 0.00", "C 1.94 -2.46 0.00", "C 1.77 0.02 0.00", "C 3.10 -0.45 0.00", "C 0.43 2.20 0.00", "C 1.69 1.47 0.00", "C 0.53 3.72 0.00", "C 3.20 -1.85 0.00", "C 4.29 0.30 0.00", "C 2.95 2.32 0.00", "C 4.24 1.71 0.00", "C -4.29 -0.30 0.00", "C -2.95 -2.32 0.00", "C -3.10 0.45 0.00", "C -1.77 -0.02 0.00", "C -3.20 1.85 0.00", "C -0.53 -3.72 0.00", "C 0.64 -4.52 0.00", "C -1.69 -1.47 0.00", "C -0.43 -2.20 0.00"], "landing_from_above": ["Br 1.35 -0.06 2.41", "C -1.94 2.45 -0.04", "C -0.88 1.51 -0.02", "C -1.88 3.86 -0.05", "C 1.89 -3.88 -0.04", "C 0.85 -1.58 0.01", "C 1.94 -2.46 -0.02", "C 1.74 0.01 0.33", "C 3.12 -0.46 0.16", "C 0.45 2.20 -0.03", "C 1.69 1.53 0.04", "C 0.54 3.73 -0.05", "C 3.20 -1.84 0.03", "C 4.29 0.30 0.12", "C 2.95 2.33 0.04", "C 4.24 1.72 0.10", "C -4.29 -0.30 0.00", "C -2.95 -2.32 0.00", "C -3.09 0.45 0.00", "C -1.75 0.01 0.00", "C -3.20 1.85 -0.02", "C -0.54 -3.73 0.00", "C 0.63 -4.53 -0.02", "C -1.69 -1.47 0.01", "C -0.45 -2.22 0.01"], "top_of_the_path": ["Br 0.43 -0.20 -1.34", "C -1.85 2.49 -0.10", "C -0.61 1.89 -0.16", "C -1.85 3.91 -0.01", "C 1.84 -3.90 -0.13", "C 0.57 -1.92 -0.52", "C 1.84 -2.49 -0.36", "C 2.03 0.46 -0.58", "C 3.13 -0.34 -0.35", "C 0.62 2.50 -0.17", "C 1.90 1.80 -0.25", "C 0.62 3.92 -0.01", "C 3.08 -1.77 -0.34", "C 4.33 0.36 -0.06", "C 3.10 2.50 0.01", "C 4.32 1.78 0.04", "C -4.31 -0.37 -0.02", "C -3.10 -2.50 0.00", "C -3.09 0.33 -0.24", "C -1.94 -0.42 -0.56", "C -3.08 1.76 -0.13", "C -0.63 -3.92 -0.05", "C 0.61 -4.61 -0.03", "C -1.90 -1.78 -0.29", "C -0.65 -2.52 -0.31"]}, "run_times": ["r²SCAN+rVV10 relaxations of the perfect sheet's unit in VASP, at eight lattice constants (2 atoms): 292 s on 8 vCPUs (AMD EPYC).", "r²SCAN+rVV10 relaxation in VASP, with any trials of other spin states, 9 runs (70 to 71 atoms): 934 to 21,406 s each on 16 vCPUs (AMD EPYC, Intel Xeon).", "a search for resting places and paths, by the learned potential PET-MAD-S 1.6 (71 atoms): 456 s on 8 vCPUs (AMD EPYC).", "r²SCAN+rVV10 relaxation of one image across its path, in VASP, 10 runs (71 atoms): 797 to 3,710 s each on 16 vCPUs (AMD EPYC, Intel Xeon).", "r²SCAN+rVV10 search for a saddle in VASP, with the guest's vibrations and any trials of other spin states there, 2 runs (71 atoms): 5,235 to 6,285 s each on 16 vCPUs (AMD EPYC).", "single points in VASP, with any trials of other spin states, by r²SCAN+rVV10, rev-vdW-DF2, RPBE+D3(0), 3 runs (70 to 71 atoms): 2,053 to 22,039 s each on 16 vCPUs (AMD EPYC, Intel Xeon).", "single points in VASP, with any trials of other spin states, by r²SCAN+rVV10, HSE06+D3(BJ), 3 runs (70 to 71 atoms): 1,492 to 5,553 s each on 32 vCPUs (AMD EPYC).", "single points in VASP, with any trials of other spin states, by r²SCAN+rVV10 (70 atoms): 9,264 s on 16 vCPUs (AMD EPYC).", "the guest's vibrations by finite differences, in r²SCAN+rVV10, in VASP (71 atoms): 982 s on 16 vCPUs (AMD EPYC).", "single points in VASP, with any trials of other spin states, by r²SCAN+rVV10, rev-vdW-DF2, RPBE+D3(0), 2 runs (1 to 2 atoms): 169 to 364 s each on 8 vCPUs (AMD EPYC).", "single points in VASP, with any trials of other spin states, by r²SCAN+rVV10, HSE06+D3(BJ), 2 runs (1 to 2 atoms): 125 to 276 s each on 8 vCPUs (AMD EPYC).", "single points in VASP, with any trials of other spin states, by r²SCAN+rVV10 (1 atoms): 458 s on 8 vCPUs (AMD EPYC).", "r²SCAN+rVV10 relaxation in VASP, with any trials of other spin states (2 atoms): 178 s on 8 vCPUs (AMD EPYC)."]}